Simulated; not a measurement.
{"formula": "CoMnN2", "space_group": "I-42d", "property": "band gap", "method": {"name": "HSE06, without phonons or spin–orbit coupling", "program": "dft", "known_error": "In our tests HSE06 and r²SCAN disagreed on which magnets are half-metals, as on Co₂MnSi and Co₂FeSi, and we have no test of one spin's gap against measurement."}, "notes": ["HSE06 exaggerates a metal's splitting of the spins, and can make a half-metal of one that really has no such gap, or no moments.", "The calculation keeps the crystal's symmetry, so it could miss a gap that needs orbitals or charges to order, or atoms to pair.", "The remaining notes are on the crystal's structure and ground state.", "r²SCAN can give a metal moments that are too large, or that the real one lacks, and can choose the wrong order.", "r²SCAN puts the magnetic metals Cr, Fe and Co too low in energy beside many of their compounds, so this crystal's energy above the hull may be too high."], "structure": {"cell": {"a": 4.33, "c": 8.751}, "sites": [["Co", "4a", 0, 0, 0], ["Mn", "4b", 0, 0, 0.5], ["N", "8d", 0.2638, 0.25, 0.125]], "relaxed_in": "r²SCAN", "starting_structure": "a calculated one from the Alexandria database"}, "values": {"band_gap_eV": 0.0, "gap_of_one_spin_eV": 1.76}, "ground_state": {"method": "r²SCAN", "program": "dft", "energy_above_hull_meV_per_atom": 52, "band_gap_eV": 0.0, "magnetic_order": "ferrimagnetic"}, "notes_on_the_results": {"notes": ["The valence and conduction bands overlap, by at least 0.33 eV.", "It is a half-metal in HSE06: the spin of the positive moments has a gap of 1.76 eV, with the Fermi level about 0.7 eV above the gap's lower edge.", "In r²SCAN it isn't a half-metal."]}, "run_times": {"this_property": ["HSE06 single point with band energies, 2 runs (8 atoms, 243 k-points, bands at 12 k-points, spin-polarised): 55 to 57 s each on 16 vCPUs (AMD EPYC).", "PBEsol+U single point, 6 runs (8 atoms, 32 k-points, spin-polarised): 6 to 14 s each on 4 vCPUs (AMD EPYC), summing to 48 s.", "PBEsol+U search for the lowest filling of the orbitals (8 atoms, 32 k-points, spin-polarised, light settings): 9 s on 4 vCPUs (AMD EPYC).", "Together these used 34 vCPU-minutes."]}}